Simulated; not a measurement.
{"formula": "Y6NiSn2", "space_group": "P-62m", "property": "plasma frequency and Fermi velocity", "method": {"name": "r²SCAN", "program": "The DFT code and BoltzTraP2 26.3.1", "known_error": "In our tests on 28 metals, its plasma frequencies missed the measured ones by 13% in the median and were mostly too high, most of all in the magnets Fe and FeSn, at 1.7 and 2.6 times the measured."}, "notes": ["BoltzTraP2 interpolated the bands from 90 irreducible k-points. The sums over the Fermi surface are at 300 K, without spin–orbit coupling. The plasma frequency is Drude's, unscreened. All electrons are taken to have one mean free path λ, which isn't calculated. Correlations that make electrons heavier are left out.", "These are the figures of the magnetic order that is given, and can change much with that order.", "The remaining notes are on the crystal's structure and ground state.", "r²SCAN can give a metal moments that are too large, or that the real one lacks, and can choose the wrong order."], "structure": {"cell": {"a": 8.447, "c": 3.992}, "sites": [["Y", "3f", 0.4048, 0, 0], ["Y", "3g", 0.7606, 0, 0.5], ["Ni", "1a", 0, 0, 0], ["Sn", "2d", "1/3", "2/3", 0.5]], "relaxed_in": "r²SCAN", "starting_structure": "a calculated one from the Alexandria database"}, "values": {"plasma_frequency_eV": 2.68, "rms_fermi_velocity_1e5_m_per_s": 3.47, "resistivity_times_mean_free_path_1e-16_ohm_m2": 26.6, "lowest_plasma_frequency_eV": 1.36, "highest_plasma_frequency_eV": 4.22, "resistivity_times_mean_free_path_along_best_axis_1e-16_ohm_m2": 11.4, "resistivity_times_mean_free_path_along_worst_axis_1e-16_ohm_m2": 80.1, "spin_polarisation_of_current_percent": 14}, "ground_state": {"method": "r²SCAN", "program": "dft", "energy_above_hull_meV_per_atom": 41, "magnetic_order": "ferromagnetic"}, "notes_on_the_results": {"notes": ["The plasma frequency is 1.36 eV in the ab plane and 4.22 along c, with a root mean square of 2.68.", "The resistivity times λ is 80.1 × 10⁻¹⁶ Ω m² in the ab plane and 11.4 along c, with a harmonic mean of 26.6.", "The mean plasma frequency is 2.02 eV for the majority spin and 1.75 eV for the minority spin, which add in squares. In these sums the two spins have 0.49 and 0.14 states per eV and atom, with root-mean-square velocities of 2.97 and 4.84 × 10⁵ m/s. With one relaxation time, the current's spin polarisation is 14%, in favour of the majority spin."]}, "run_times": {"this_property": ["r²SCAN single point with band energies, 3 runs (9 atoms, 468 k-points, spin-polarised): from 26 s (bands at 49 k-points) to 69 s (bands at 320 k-points) on 16 vCPUs (AMD EPYC), summing to 2.0 min.", "BoltzTraP2, band interpolation and Boltzmann transport, 2 runs (9 atoms): 5 s (14 bands, 49 irreducible k-points) and 6 s (13 bands, 90 irreducible k-points) on 4 vCPUs (AMD EPYC).", "Together these used 33 vCPU-minutes."]}}